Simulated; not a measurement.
{"subject": "Segregation of Si to the coincidence interface of Ru(0001) with two sheets of graphene", "series": ["Guests at the coincidence interface of Ru(0001) with two sheets of graphene, in which the guest changes", "Si at the interfaces of Ru (hcp), in which the other material or the faces that meet changes"], "method": "Plane-wave PAW r²SCAN+rVV10, at a cutoff of 450 eV, with no spin–orbit coupling, zero-point energy or entropy. The periodic cell has 155 sites and one guest for every 0.82 nm² of the interface, 9.7 Å from its images. Its size is fixed, and its second interface, whose atoms are held, is 15.4 Å away across the Ru. The learned potential PET-MAD proposed forms at the interface from 68 starts. r²SCAN+rVV10 relaxed 7 of those forms, mostly the likeliest to be lowest. The perfect crystal, in a cell of 96 sites, was searched likewise. The starts had the guest both on sites and in holes, and an atom that it replaces goes to the perfect crystal. A guest beside a vacancy wasn't tried, and a large one may lie lower there. Nor was it tried on the sites of the C or inside that, where it may lie lower. Relaxations ran to 0.015 eV/Å, looser than the program's default, on 6 k-points with a Gaussian smearing of 0.25 eV. Each energy is a single point on 31 k-points, at a smearing of 0.15 eV, with a search for lower electronic states, extrapolated to no smearing. In those the program solves a few k-points and interpolates to the rest, which isn't its default, and the search's trials take a coarser mesh. The other cells' meshes are about as dense. The other methods are such single points on r²SCAN+rVV10's lowest structures, scaled to their own volume of Ru: rev-vdW-DF2 (390 eV, lengths × 1.0054) and RPBE+D4 (390 eV, lengths × 1.0022). Neighbours are an element's atoms up to 1.25 times as far as its nearest. A segregation energy is a form's energy less that of the guest's lowest form in the perfect crystal, so a negative one means that the interface binds it. Whether the guest would dissolve or precipitate isn't tested.", "known_errors": "In our tests on 6 cases at interfaces, twice the area moved the lowest segregation energy by 0.04 eV on average (8% of the mean size, and at most 0.11 eV), and the change in the work of separation by 0.07 eV on average (8% of the mean size, and at most 0.18 eV). Harder searches on other potentials found a form over 0.05 eV lower, in the bulk or at the interface, in none of 20 random cases, and on the faces in 4 of 20. None of those tests had a compound wire or SiO2. ", "lab_check": "Too few measurements could be compared to pass or fail our segregation energies at interfaces. Against the only one, a loosely measured enthalpy at Al's interface with Al₂O₃, r²SCAN bound the guest too weakly, by 57% of the measured size.", "clean_interface": {"method": "r²SCAN+rVV10", "surface_cells_of_wire_and_partner": [13, 16], "angle_between_their_shortest_lattice_vectors_deg": 13.9, "wire_strain_percent": 0, "partner_principal_strains_percent": [-1.0, -1.0], "wire_thickness_A": 15.4, "partner_thickness_A": 6.3, "wire_atoms_in_a_full_layer": 13, "wire_atoms_added_at_the_interface": 0, "wires_outer_layers": [{"atoms": 13, "spacing_from_the_partners_first_layer_A": 2.46}], "pairs_across_the_interface": {"Ru-C": {"shortest_A": 2.22, "within_2.66_A": {"pairs_per_nm2": 19.5, "mean_A": 2.38}}}, "work_of_separation_J_m2": 0.72, "work_of_parting_one_layer_within_the_wire_J_m2": 6.76, "found_by": "learned potentials' searches over translations and the number of the wire's atoms, with the lowest forms relaxed in r²SCAN+rVV10. The orientation and termination were chosen, and the interface was kept sharp."}, "doubts": ["Some of these results are doubtful; see the notes after them."], "in_the_perfect_crystal": [{"form": "in place of Ru", "r²SCAN+rVV10": {"site_without_the_guest": {"neighbours": "12 Ru at a mean 2.66 Å", "Voronoi_volume_A3": 13.4}, "guest_to_neighbours_A": {"Ru": [2.63, 2.63, 2.63, 2.63, 2.63, 2.63, 2.7, 2.7, 2.7, 2.71, 2.71, 2.71]}, "guest_Voronoi_volume_A3": 13.4, "largest_move_of_the_host_A": 0.02, "guest_Bader_charge_e": 0.37, "guest_Hirshfeld_moment_muB": 0.0}, "rev-vdW-DF2": {"guest_Hirshfeld_moment_muB": 0.0}, "RPBE+D4": {"guest_Hirshfeld_moment_muB": 0.0}}], "at_the_interface": [{"form": "in place of Ru, 1.3 Å from the plane (the roomiest site)", "such_places_per_nm2": 3.66, "r²SCAN+rVV10": {"site_without_the_guest": {"neighbours": "9 Ru at a mean 2.64 Å and 8 C at a mean 3.23 Å", "Voronoi_volume_A3": 14.4}, "guest_to_neighbours_A": {"Ru": [2.48, 2.48, 2.48, 2.66, 2.67, 2.68, 2.7, 2.7, 2.71], "C": [3.19, 3.22, 3.33, 3.35, 3.49, 3.5, 3.66, 3.71, 3.85, 3.94]}, "guest_Voronoi_volume_A3": 14.6, "largest_move_of_the_host_A": 0.19, "guest_Bader_charge_e": 0.34, "guest_Hirshfeld_moment_muB": 0.0, "segregation_energy_eV": -1.12}, "rev-vdW-DF2": {"guest_Hirshfeld_moment_muB": 0.0}, "RPBE+D4": {"guest_Hirshfeld_moment_muB": 0.0}}, {"form": "in place of Ru, 1.2 Å from the plane", "such_places_per_nm2": 3.66, "r²SCAN+rVV10": {"site_without_the_guest": {"neighbours": "3 C at a mean 2.65 Å and 9 Ru at a mean 2.66 Å", "Voronoi_volume_A3": 13.5}, "guest_to_neighbours_A": {"Ru": [2.47, 2.47, 2.48, 2.67, 2.67, 2.68, 2.69, 2.69, 2.72], "C": [3.14, 3.18, 3.31, 3.34, 3.51, 3.52, 3.58, 3.69, 3.84]}, "guest_Voronoi_volume_A3": 14.5, "largest_move_of_the_host_A": 0.58, "guest_Bader_charge_e": 0.35, "guest_Hirshfeld_moment_muB": 0.0, "segregation_energy_eV": -0.99}}, {"form": "in place of Ru, 1.3 Å from the plane (the tightest site)", "such_places_per_nm2": 1.22, "r²SCAN+rVV10": {"site_without_the_guest": {"neighbours": "4 C at a mean 2.60 Å and 9 Ru at a mean 2.65 Å", "Voronoi_volume_A3": 12.8}, "guest_to_neighbours_A": {"Ru": [2.45, 2.45, 2.45, 2.65, 2.66, 2.66, 2.7, 2.7, 2.7], "C": [2.87, 3.15, 3.16, 3.16]}, "guest_Voronoi_volume_A3": 13.8, "largest_move_of_the_host_A": 0.44, "guest_Bader_charge_e": 0.41, "guest_Hirshfeld_moment_muB": 0.0, "segregation_energy_eV": -0.55}}, {"form": "in place of Ru, 3.3 Å from the plane", "such_places_per_nm2": 1.22, "r²SCAN+rVV10": {"site_without_the_guest": {"neighbours": "12 Ru at a mean 2.65 Å", "Voronoi_volume_A3": 13.2}, "guest_to_neighbours_A": {"Ru": [2.51, 2.51, 2.51, 2.68, 2.68, 2.68, 2.7, 2.7, 2.7, 2.7, 2.7, 2.7]}, "guest_Voronoi_volume_A3": 13.1, "largest_move_of_the_host_A": 0.03, "guest_Bader_charge_e": 0.55, "guest_Hirshfeld_moment_muB": 0.0, "segregation_energy_eV": -0.15}}], "lowest_form": {"segregation_energy_eV": {"r²SCAN+rVV10": -1.12, "rev-vdW-DF2": -1.13, "RPBE+D4": -1.06}, "agreement": "The methods agree on the sign. In r²SCAN+rVV10, rev-vdW-DF2 and RPBE+D4 the interface binds the guest. They span 0.07 eV, or 6% of the largest."}, "cohesion": {"method": "The cell is parted between its two materials by 13 Å of vacuum, with a dipole correction, and relaxed. The change in the work of separation is the guest's energy on the faces less that in its lowest form at the interface (Rice and Wang's measure), so a positive one strengthens it and a negative one embrittles it. This is ideal brittle parting, with no plasticity, and it matters only as far as the guest gathers there. r²SCAN+rVV10 relaxed 2 of the potential's forms on the faces. The two materials stay joined at the cell's second interface.", "lab_check": "This sort missed its lab check, of the sign of a guest's effect on adhesion. With the guest in the lowest form that counted on either face, r²SCAN (in some cases r²SCAN+rVV10) had the right sign in 12 of 13 cases where it lowers a measured adhesion, and in 6 of 11 where it raises one (3 of 11 before we found values on oxides' faces unsound, and stopped counting them). With the guest kept on the wire's face those were 9 of 13 and 9 of 11. Most of the measurements are loose, and a bare face can be far more reactive than a real one.", "with_the_guest_on_the_face_of_the_wire": {"form": "in place of Ru, in the outermost plane of the face of Ru", "r²SCAN+rVV10": {"site_without_the_guest": {"neighbours": "9 Ru at a mean 2.66 Å"}, "guest_to_neighbours_A": {"Ru": [2.59, 2.59, 2.59, 2.69, 2.7, 2.7, 2.7, 2.7, 2.7]}, "largest_move_of_the_host_A": 0.15, "guest_Bader_charge_e": 0.16, "guest_Hirshfeld_moment_muB": 0.0, "change_in_work_function_eV": -0.05, "segregation_energy_eV": -1.25}, "rev-vdW-DF2": {"guest_Hirshfeld_moment_muB": 0.0}, "RPBE+D4": {"guest_Hirshfeld_moment_muB": 0.0}, "change_in_work_of_separation_eV_per_guest": {"r²SCAN+rVV10": -0.13, "rev-vdW-DF2": -0.07, "RPBE+D4": -0.01}, "at_this_coverage": {"r²SCAN+rVV10": {"J_m2": -0.03, "percent_of_the_clean_work": -3.5}}, "agreement": "In r²SCAN+rVV10 and rev-vdW-DF2 it lowers the work of separation of the interface. In RPBE+D4 the value is within 0.05 eV of zero. They span 0.12 eV, or 92% of the largest."}, "with_the_guest_on_the_face_of_the_other_material": {"form": "added, 2.3 Å beyond the outermost plane of the face of C", "r²SCAN+rVV10": {"guest_to_neighbours_A": {"C": [2.25, 2.26]}, "largest_move_of_the_host_A": 0.17, "guest_Bader_charge_e": 0.35, "guest_Hirshfeld_moment_muB": 1.16, "change_in_work_function_eV": 0.12, "segregation_energy_eV": 4.72}, "rev-vdW-DF2": {"guest_Hirshfeld_moment_muB": 1.09}, "RPBE+D4": {"guest_Hirshfeld_moment_muB": 1.12}, "change_in_work_of_separation_eV_per_guest": {"r²SCAN+rVV10": 5.84, "rev-vdW-DF2": 5.41, "RPBE+D4": 5.89}, "at_this_coverage": {"r²SCAN+rVV10": {"J_m2": 1.14, "percent_of_the_clean_work": 158.7}}, "agreement": "The methods agree on the sign. In r²SCAN+rVV10, rev-vdW-DF2 and RPBE+D4 it raises the work of this parting, which isn't the easiest. They span 0.48 eV, or 8% of the largest."}}, "structure": {"about": "The lowest form at the interface, relaxed in r²SCAN+rVV10, in Å, from the guest outwards. The interface is normal to z.", "cell": [[9.439, 2.335, 0.0], [-6.742, 7.006, 0.0], [-5.394, 1.557, 21.679]], "atoms": "Si 0.00 0.00 0.00; Ru 1.37 0.77 -1.92; Ru -1.36 0.77 -1.92; Ru -0.01 -1.58 -1.92; Ru 1.35 2.29 0.17; Ru -1.34 2.31 0.17; Ru 1.30 -2.33 0.21; Ru 2.69 -0.04 0.21; Ru -2.69 -0.01 0.19; Ru -1.35 -2.33 0.21; C -0.74 -0.85 2.99; C 0.60 -1.23 2.91; C -1.09 0.50 3.10; C 1.61 -0.26 2.93; C -0.08 1.48 3.16; C 1.27 1.10 3.07; Ru 0.00 3.09 -1.85; Ru 2.68 -1.57 -1.85; Ru -2.68 -1.57 -1.86; C -1.74 -1.81 2.67; C 0.94 -2.57 2.51; C -2.42 0.89 2.86; C 2.93 -0.63 2.56; Ru 0.00 -0.01 -3.99; C -0.42 2.84 2.99; C 2.26 2.07 2.82; C -3.09 -1.43 2.55; C -1.42 -3.17 2.48; C -3.42 -0.07 2.58; C -0.08 -3.56 2.45; C 2.28 -2.99 2.42; C -2.76 2.25 2.72; Ru 2.70 3.09 -1.87; Ru 4.04 0.77 -1.87; Ru -2.69 3.10 -1.87; Ru -4.05 0.77 -1.87; Ru -1.35 -3.90 -1.87; Ru 1.34 -3.90 -1.88; C 3.30 -2.01 2.44; C -1.75 3.21 2.76; C 3.95 0.32 2.49; Ru -4.04 2.36 0.16; Ru 4.07 -2.37 0.22; C 3.61 1.69 2.56; C 0.59 3.81 2.80; C 1.93 3.43 2.74; Ru 1.34 2.34 -4.02; Ru -1.35 2.34 -4.02; Ru 2.71 -0.03 -4.01; Ru -2.71 -0.03 -4.01; Ru 1.36 -2.35 -4.01; Ru -1.36 -2.35 -4.01; Ru -5.36 -0.03 0.21; Ru 5.38 -0.01 0.15; C -4.80 0.31 2.44; C -4.10 2.64 2.39; C 4.64 -2.43 2.47; C 5.32 -0.07 2.37; C -5.13 1.67 2.38; Ru 5.39 -1.58 -1.87; C 0.33 0.17 6.13; Ru 4.04 2.32 -4.00; Ru 4.03 -2.35 -3.99; Ru -4.05 2.32 -4.00; C -0.68 -0.80 6.06; Ru 0.00 -4.68 -4.00; C 1.68 -0.22 6.06; C 5.66 -1.45 2.41; Ru 1.35 0.76 -6.14; Ru -1.35 0.76 -6.14; C -0.34 -2.16 5.94; Ru 0.00 -1.57 -6.14; C 0.00 1.54 6.19; C -2.03 -0.41 6.04; C 2.02 -1.58 5.94; C 1.01 -2.55 5.89; C -1.35 1.93 6.13; C -2.36 0.96 6.06; C 2.69 0.76 6.04; C 1.01 2.51 6.13; Ru 5.40 -0.01 -3.99; C -3.04 -1.38 5.97; C 2.36 2.12 6.06; C -1.35 -3.14 5.93; Ru 0.00 3.10 -6.13; Ru -2.70 -1.57 -6.13; Ru 2.69 -1.57 -6.13; C -2.70 -2.75 5.95; C 3.37 -1.97 5.93; C -1.69 3.29 6.06; Ru -6.75 2.28 0.17; C -3.71 1.34 5.94; Ru 6.77 -2.33 0.19; C 4.04 0.37 5.97; C 0.67 3.87 6.06; C -6.51 2.06 2.41; Ru 2.70 3.10 -6.14; Ru 4.05 0.76 -6.14; Ru -4.05 0.76 -6.14; Ru 1.35 -3.91 -6.13; C -0.68 4.26 6.04; C 4.38 -0.99 5.95; C -4.38 -0.99 5.95; C -4.72 0.37 5.93; C -3.04 3.68 5.94; C -4.05 2.71 5.89; C 7.00 -1.85 2.48; Ru 6.74 -2.36 -3.99; Ru 0.00 -0.02 -8.25; Ru 5.39 -1.57 -6.13; Ru 4.04 -3.90 -6.14; C 5.73 -1.38 5.97; C -6.07 0.76 5.94; C -5.40 3.09 5.84; Ru 1.35 2.32 -8.27; Ru -1.35 2.32 -8.27; Ru 2.69 -0.02 -8.27; Ru -2.70 -0.02 -8.27; Ru 1.35 -2.35 -8.27; Ru -1.35 -2.35 -8.27; C -6.41 2.12 5.89; Ru 0.00 1.54 9.22; Ru -1.35 -0.80 9.24; Ru 1.36 -0.80 9.24; Ru 4.04 2.32 -8.27; Ru 4.04 -2.35 -8.27; Ru 2.70 1.54 9.24; Ru -2.71 1.53 9.24; Ru 5.39 -0.02 -8.27; Ru 2.69 -4.69 -8.27; C -7.75 2.51 5.94; Ru -1.35 3.88 9.24; Ru 4.05 -0.80 9.24; Ru -2.70 -3.13 9.24; Ru -4.06 -0.80 9.24; Ru 8.09 -1.58 -6.14; Ru 1.34 0.76 -10.40; Ru -1.35 0.76 -10.40; Ru 0.00 -1.57 -10.40; Ru -4.05 3.87 9.24; Ru -5.40 1.54 9.24; Ru 2.69 -1.58 -10.40; Ru 6.74 -2.35 -8.27; Ru 2.70 3.09 -10.40; Ru -4.05 0.76 -10.40; Ru 1.35 -3.91 -10.39; Ru 4.04 0.76 -10.40; Ru 4.04 -3.91 -10.40; Ru 5.39 -1.57 -10.41; Ru -6.74 3.87 9.24; Ru -8.09 1.55 9.24; Ru 6.74 0.76 -10.40; Ru 9.44 -2.35 -8.27; Ru 6.74 -3.91 -10.40; Ru 8.09 -1.58 -10.40"}, "notes_on_the_results": {"doubts": ["In RPBE+D4, at the interface, the program questioned a state or an energy (dispersion_reference_change)."]}, "run_times": ["r²SCAN+rVV10 stresses of the perfect crystal, for its lattice, in the DFT code (2 atoms): 25 s on 16 vCPUs (AMD EPYC).", "relaxations with the learned potential PET-MAD, which propose the guest's sites, 3 runs (96 to 155 atoms): 93 to 596 s each on 16 vCPUs (AMD EPYC, Intel Xeon).", "r²SCAN+rVV10 relaxation, 19 runs (96 to 156 atoms): 114 to 1,963 s each on 8 vCPUs (AMD EPYC, AMD EPYC 9755, Intel Xeon).", "r²SCAN+rVV10 single point, with a search for lower electronic states, in the DFT code, 2 runs (96 atoms): 807 to 1,229 s each on 8 vCPUs (AMD EPYC, Intel Xeon).", "rev-vdW-DF2 stresses of the perfect crystal, for its lattice, in the DFT code (2 atoms): 16 s on 16 vCPUs (AMD EPYC).", "rev-vdW-DF2 single point, with a search for lower electronic states, in the DFT code, 2 runs (96 atoms): 487 to 518 s each on 8 vCPUs (AMD EPYC, Intel Xeon).", "RPBE+D4 stresses of the perfect crystal, for its lattice, in the DFT code (2 atoms): 14 s on 16 vCPUs (AMD EPYC).", "RPBE+D4 single point, with a search for lower electronic states, in the DFT code, 2 runs (96 atoms): 320 to 481 s each on 8 vCPUs (AMD EPYC).", "r²SCAN+rVV10 single point, with a search for lower electronic states, in the DFT code, 5 runs (155 atoms): 1,142 to 2,198 s each on 16 vCPUs (Intel Xeon).", "rev-vdW-DF2 single point, with a search for lower electronic states, in the DFT code (155 atoms): 376 s on 16 vCPUs (Intel Xeon).", "rev-vdW-DF2 single point, with a search for lower electronic states, in the DFT code (155 atoms): 34 s on one H200.", "RPBE+D4 single point, with a search for lower electronic states, in the DFT code (155 atoms): 605 s on 16 vCPUs (Intel Xeon).", "RPBE+D4 single point, with a search for lower electronic states, in the DFT code (155 atoms): 34 s on one H200.", "r²SCAN+rVV10 single point, with a search for lower electronic states, in the DFT code (155 atoms): 67 s on one H200.", "r²SCAN+rVV10 single point, with a search for lower electronic states, in the DFT code, 3 runs (155 to 156 atoms): 53 to 97 s each on one H100.", "r²SCAN+rVV10 relaxation (156 atoms): 68 s on one H100.", "rev-vdW-DF2 single point, with a search for lower electronic states, in the DFT code, 3 runs (155 to 156 atoms): 29 to 32 s each on one H100.", "RPBE+D4 single point, with a search for lower electronic states, in the DFT code, 3 runs (155 to 156 atoms): 29 to 42 s each on one H100."]}